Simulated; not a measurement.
{"formula": "Y2W3O12", "space_group": "Pbcn", "property": "point defect", "of": {"defect": "Mg on Y's site"}, "method": {"name": "r²SCAN supercell at one k-point, searched from several starting structures in PBEsol, corrected for its size, and set against HSE06's band edges", "program": "VASP 6.6.1, with our DFT code for the band edges and the permittivity, and pydefect 0.10.1 for the correction", "known_error": "Twenty-four acceptors' levels were 0.26 eV from measured ones on average, and mostly too deep, and localised holes were up to 0.8 eV too deep; formation energies were 0.5 eV off for Schottky and Frenkel pairs, nearly all in halides, and a like calculation of neutral oxygen vacancies was 0.8 eV off."}, "notes": ["Charges from +3 to −1 were calculated, in a supercell of 68 atoms whose images lie 10.1 Å apart. There, at one mean-value k-point, away from Γ, VASP relaxed 14 defect structures with PBEsol, and then, with r²SCAN, the best at each charge that the defect held. A relaxation stops, often at its first step in the second functional, once it is predicted to gain under 4 meV more in the first or 8 meV in the second, and that gain is counted. One that runs out of steps may have up to 50 meV left. The size correction (after Kumagai and Oba) uses a static permittivity of 5.9 to 6.3 by axis.", "Only the nearest neighbours are listed, so longer bonds may be left out. In such a compound of W, HSE06's gap may be too wide as well as too narrow, and the levels' depths err with it. The edges' error also passes into the formation energies of charged states, and of those with a shallow or localised carrier.", "The remaining notes are on the crystal's structure and ground state.", "A real form can lie above another if it is made at high pressure or temperature. DFT can also misrank two forms, as r²SCAN puts rutile above anatase, and hcp Co above bcc.", "In a wide-gap oxide of Ti, V, Nb, Ta, Mo or W, the gap in r²SCAN is typically 0 to 15% below the measured edge of absorption, by our tests."], "caution": "Some of these results are doubtful; see the notes after them.", "structure": {"cell": {"a": 14.05, "b": 10.05, "c": 10.158}, "sites": [["Y", "8d", 0.1179, 0.2508, 0.032], ["W", "4c", 0, 0.5256, 0.25], ["W", "8d", 0.143, 0.1085, 0.3844], ["O", "8d", 0.0329, 0.1802, 0.431], ["O", "8d", 0.0616, 0.3727, 0.8646], ["O", "8d", 0.0831, 0.4232, 0.1662], ["O", "8d", 0.139, 0.0658, 0.9121], ["O", "8d", 0.1627, 0.1394, 0.2145], ["O", "8d", 0.236, 0.18, 0.4794]], "relaxed_in": "r²SCAN", "starting_structure": "a calculated one from the Materials Project"}, "values": {"host_band_gap_eV": 6.16, "stable_charges": [0, -1], "further_charges_may_be_stable": true, "transition_levels": [{"charges": "0/-1", "above_valence_band_eV": 1.66, "below_conduction_band_eV": 4.5, "kind": "hole localised at the defect"}], "formation_energy_with_fermi_level_at_valence_band_top_eV": {"0": 2.65, "-1": 4.3}, "formation_energy_with_fermi_level_in_mid_gap_eV": 1.22, "growth_for_these_energies": {"favours_the_defect": "most", "chemical_potentials_from_elements_at_0_K_eV": {"Mg": -5.58, "Y": -8.69}, "in_equilibrium_with": ["O₂ gas at 1000 K and 1 bar", "solid WO₃ from the Materials Project", "solid MgWO₄ from the Materials Project"]}, "unpaired_electrons": {"0": 1, "-1": 0}, "capture_of_a_carrier": {"charge_before": 0, "captures": "electron", "zero_phonon_line_eV": 4.5, "relaxation_energy_eV": 1.08, "mean_phonon_energy_meV": 76, "huang_rhys_factor": null, "classical_barrier_to_nonradiative_capture_eV": 2.71, "emission_peak_if_radiative_eV": 3.42, "emission_width_at_300_K_eV": 0.71}}, "ground_state": {"method": "r²SCAN", "program": "our DFT code", "energy_above_hull_meV_per_atom": 17, "magnetic_order": "none"}, "notes_on_the_results": {"notes": ["Aligned by the mean electrostatic potential, HSE06's valence-band top lies 0.71 eV below r²SCAN's, and its conduction-band bottom 0.42 eV above r²SCAN's, whose gap is 5.02 eV with the supercell's settings. These values leave out spin–orbit coupling, which narrows the ground state's gap by 0.02 eV. Unless it is said below, a deep level stays put while those edges move, so its depth changes by that edge's shift.", "At the level (0/−1) the hole is localised on a single O (one with 1 Mg and 1 W neighbours). Its energy is taken from the orbital that it empties, in the distorted cell with that orbital filled, since r²SCAN would spread it out, and moves with the valence-band top from r²SCAN to HSE06. It isn't known whether the defect can turn positive, since no starting structure put a second hole into the first one's distortion.", "At a charge of −1, it has 6 O at 2.12 to 2.15 Å, where Y had 6 O at 2.23 to 2.27 Å. At a charge of 0 the defect has the localised hole. 59% of its orbital is on one O, with 23% in all on two more O nearby. The first O's bond to W, of 1.76 Å, lengthens by 0.10 Å, and its bond to Mg, of 2.15 Å, lengthens by 0.07 Å.", "At a charge of 0 the defect can capture an electron from the conduction-band bottom, which frees 4.50 eV. The atoms then move, by 4.1 amu^½ Å in mass-weighted distance, and give 1.08 eV to phonons, so the emission peaks at 3.42 eV. Of that relaxation, 0.35 eV is the correction for the cell's size, mostly for the ions' polarisation beyond it. The motion and its forces are only those within the cell. By the forces that set off that motion, the phonons' mean energy is 76 meV, and so the Huang–Rhys factor is 14. That makes the band 0.68 eV wide at half its height in the cold, and 0.71 eV at 300 K. The two states' parabolas cross 2.7 eV up, which is the classical barrier to capture without light. Any error in HSE06's gap passes into these energies. Stiff modes rule the phonons' mean energy, and far softer ones the atoms' motion, so that Huang–Rhys factor can't be trusted. The electron is taken from its band's edge, though by this method it first traps itself in this crystal, by 0.78 eV, which would lower the zero-phonon line by as much. In our tests in GaN, this method's emission peaks were 0.15 to 0.9 eV too low.", "At a charge of +1, r²SCAN's own state would be stable. It is left out, since this method can't put a further hole's energy on the same footing as the trapped first one's, so the defect may well turn positive.", "These further numbers aren't settled. A state at a charge of +1 isn't counted, since this method can't put a further, loosely held hole on the same footing as the trapped first one. If it is counted, then by r²SCAN's own states, at +3, +1, 0 and −1, without the trapped one, (+1/0) lies 0.70 eV above the valence-band top.", "By this method a hole also traps itself in the perfect crystal, by 0.67 eV, so no more than the rest of its depth binds it to the defect.", "O₂ is taken as no richer than at 1000 K and 1 bar, and all else is at 0 K. With the Fermi level less than 1.85 eV below the conduction-band bottom its energy is below zero, so it would form until it had pushed the Fermi level back.", "The remaining notes are on the crystal's structure and ground state.", "The crystal lies 17 meV per atom above another structure of this formula, one built by analogy in space group C2/c."]}, "run_times": {"this_property": ["Our DFT code, r²SCAN single point (68 atoms, 8 k-points): 15 s on 16 vCPUs (AMD EPYC).", "Our DFT code, HSE06 single point with band energies (68 atoms, 4 k-points, bands at 3 k-points): 12 min on 32 vCPUs (AMD EPYC).", "Our DFT code, r²SCAN single point with band energies (68 atoms, 18 k-points, bands at 4 k-points): 21 s on 16 vCPUs (AMD EPYC).", "Our DFT code, r²SCAN DFPT Γ-point phonons, permittivity and Born charges with their ground state (68 atoms, 8 k-points, further k-points of its own for the field's response): 7.8 min on 16 vCPUs (AMD EPYC).", "pydefect, finite-size charge corrections, 24 runs: 2 to 4 s each on 4 vCPUs (Intel Xeon), summing to 78 s.", "Its runs, timed or not, include those on the perfect crystal, and any on an element, but not those behind its hull of competing phases."]}}